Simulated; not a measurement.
{"formula": "NaCeSn2Br8", "space_group": "P2/m", "property": "relaxed structure and formation energy", "method": {"name": "r²SCAN+U (U = 1 eV on Ce)", "program": "dft", "known_error": "On oxides and halides of Ce and uranium in our tests, it missed measured formation enthalpies by 0.04 eV per atom on average."}, "notes": ["A learned potential took the relaxation's first steps, and DFT finished it. No distortion of lower symmetry was looked for, except any that an order of spins or orbitals brings, so the crystal may be unstable against one.", "The values with spin–orbit coupling rest on a further run, with no atom moved and the spins started along c. All the others leave it out.", "The hull is built from a list of measured and predicted phases of these elements, in the same method. Most of those were relaxed by a learned potential and then loosely by DFT, which in a few left the potential's cell as it was.", "The energies of the metals with a U, and of O₂, F₂ and Cl₂, each have a shift that is fitted to measured formation enthalpies.", "A label such as Br1 counts that element's sites, in the structure's order.", "The formation energy is relative to bcc Na, Ce's fitted energy, grey Sn and solid Br₂.", "Our list of phases has no other structure of this formula, so none was compared.", "The electrons with a U may settle in several states, and this is the lowest that a search found in this cell. The moment on Ce is the spin alone, without the orbital moment, which opposes the spin and is usually larger.", "The formation energy isn't corrected for spin–orbit coupling.", "In our tests on UO₂, CeO₂ and CeF₃, the gap in r²SCAN+U was about 1 to 3 eV too narrow (against the measured gaps in Chen and Kaltsoyannis, J. Phys. Chem. C 126, 11426, 2022; Lukens et al., Chemical Science, 2023; and Itoh et al., Journal of Luminescence, 2009).", "r²SCAN+U can choose the wrong magnetic order, or give one to a crystal that really has none."], "caution": "Some of these results are doubtful; see the notes after them.", "structure": {"cell": {"a": 6.77, "b": 8.775, "c": 7.144, "beta": 91.1}, "sites": [["Na", "1a", 0, 0, 0], ["Ce", "1b", 0, 0.5, 0], ["Sn", "2l", 0.5, 0.2395, 0.5], ["Br", "2m", 0.2645, 0, 0.6528], ["Br", "2n", 0.2407, 0.5, 0.665], ["Br", "4o", 0.2423, 0.2511, 0.1541]], "relaxed_in": "r²SCAN+U (U = 1 eV on Ce)", "before_relaxation": {"source": "a calculated one from the Alexandria database", "space_group": "P2/m", "cell": {"a": 6.838, "b": 8.875, "c": 7.207, "beta": 91.1}, "sites": [["Na", "1a", 0, 0, 0], ["Ce", "1b", 0, 0.5, 0], ["Sn", "2l", 0.5, 0.2408, 0.5], ["Br", "2m", 0.2687, 0, 0.654], ["Br", "2n", 0.2463, 0.5, 0.6705], ["Br", "4o", 0.2367, 0.2541, 0.1577]]}}, "values": {"formation_energy_eV_per_atom": -1.43, "energy_above_hull_meV_per_atom": 35, "band_gap_eV": 2.09, "gap_is_direct": true, "least_direct_gap_eV": 2.09, "density_g_per_cm3": 4.07, "volume_Å3_per_atom": 35.36, "magnetic_order": "ferromagnetic", "kind_of_order_is_decided_in_this_method": false, "net_moment_μB_per_formula_unit": 1.0, "band_gap_with_spin_orbit_eV": 2.03, "dimensions_of_bonding": 3, "is_polar": false, "nearest_neighbours_Å": {"Sn–Br": 2.87, "Ce–Br": 2.92, "Na–Br": 2.95}, "neighbours": {"Na": "6 Br (4 at 2.95 and 2 at 3.09 Å) [NaBr₆ octahedron, angles 83 to 97°]", "Ce": "6 Br (2 at 2.92 and 4 at 2.93 Å) [CeBr₆ octahedron, angles 84 to 96°]", "Sn": "6 Br (2 at 2.87, 2 at 3.00 and 2 at 3.13 Å) [SnBr₆ octahedron, angles 86 to 94°]", "Br1": "2 Sn at 2.87 Å and 1 Na at 3.09 Å", "Br2": "1 Ce at 2.92 Å and 2 Sn at 3.13 Å", "Br3": "1 Ce at 2.93 Å, 1 Na at 2.95 Å and 1 Sn at 3.00 Å"}, "lowest_mixture_of_other_formulas": [{"formula": "SnBr2", "space_group": "Pnma", "share_of_atoms": 0.5, "formation_energy_eV_per_atom": -0.831, "structure_is_from": "the Materials Project"}, {"formula": "CeBr3", "space_group": "P6_3/m", "share_of_atoms": 0.333, "formation_energy_eV_per_atom": -2.246, "structure_is_from": "the Materials Project"}, {"formula": "NaBr", "space_group": "Fm-3m", "share_of_atoms": 0.167, "formation_energy_eV_per_atom": -1.807, "structure_is_from": "the Materials Project"}], "energy_above_that_mixture_meV_per_atom": 35}, "notes_on_the_results": {"notes": ["The lowest orders that were compared lie within 1 meV per magnetic atom of each other, so in this method the crystal would order only below about 10 K, if at all, unless other pairs of spins couple more strongly.", "Through its 6 Br, Na shares edges with 2 Ce, and corners with 8 Sn. Through its 6 Br, Ce shares edges with 2 Na, and corners with 8 Sn. Through its 6 Br, Sn shares edges with 2 Sn, and corners with 4 Na and 4 Ce.", "The magnetic order is undecided, since the lowest states are too close to rank with confidence.", "Occupations of the f shells' natural orbitals, out of 1 for each spin, with U = 1 eV on Ce: Ce, majority 1.00, 0.04 × 2, 0.03, 0.01 × 3 and minority 0.02 × 3, 0.01 × 3, 0.00.", "The band gap is direct, at the zone-boundary point k = (0.5, 0.5, −0.5). Both edges of the gap belong to the majority spin. The valence bands are as high at the zone-boundary point k = (0, 0.5, 0.5), to within 0.01 eV. Here k is in the reciprocal axes of the conventional cell."]}, "run_times": {"relaxation_and_ground_state": ["The learned potential PET-MAD, first guess at the structure, which DFT may not use (12 atoms): 12 s on 4 vCPUs (Intel Xeon).", "r²SCAN+U single point, 8 runs (12 atoms): from 21 s (24 k-points, light settings) to 55 s (24 k-points, spin-polarised) on 4 vCPUs, summing to 4.8 min.", "r²SCAN+U single point, 7 runs (24 atoms, 12 k-points, spin-polarised, light settings): 8 to 23 s each on 16 vCPUs, summing to 93 s.", "r²SCAN+U search for the lowest filling of the orbitals, 2 runs (12 atoms, 8 k-points, spin-polarised, light settings): 24 to 87 s each on 4 vCPUs.", "r²SCAN+U relaxation, 4 runs (spin-polarised): from 48 s (12 atoms, 108 k-points, 2 steps) to 3.5 min (24 atoms, 54 k-points, 2 steps) on 16 vCPUs, summing to 8.8 min.", "r²SCAN+U single point with band energies, 2 runs (12 atoms, 108 k-points, spin-polarised): 66 s (bands at 72 k-points) and 88 s (bands at 59 k-points) on 16 vCPUs (Intel Xeon).", "r²SCAN+U single point with band energies (12 atoms, 16 k-points, bands at 16 k-points, spin-polarised): 45 s on 4 vCPUs (Intel Xeon).", "r²SCAN+U+SOC single point with band energies (12 atoms, 16 k-points, bands at 16 k-points): 3.3 min on 16 vCPUs (Intel Xeon).", "Together these used 4.8 vCPU-hours."]}}